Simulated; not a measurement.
{"step": "CH2* + O* → CH* + OH*", "face": "Co(0001)", "about": "Part of a network of reactions for the thermal atomic layer deposition of Co on itself. The slab was cut from the crystal at rev-vdW-DF2's lattice (a = 2.478, c = 4.003 Å), and is 6.0 Å thick, with its lowest 50% of atoms held. It's a magnet in rev-vdW-DF2, with up to 1.7 μB on an atom, and the learned potentials that proposed its structures take no spin. In rev-vdW-DF2's tests of this slab with Cl, CO and an adatom, a finer k-mesh than the energies' moved an energy of adsorption by up to 0.02 eV (1.2%), a wider cell (where the site was the same) by 0.01 eV (0.7%), and more held layers by 0.02 eV (0.9%), where the percentages are of those energies' mean size. r²SCAN+rVV10 makes the clean slab a stronger magnet than rev-vdW-DF2 does (1.80 μB an atom against 1.67), and can stand apart on it: counted from CH₄ and H₂, it puts a C atom 0.67 eV higher, against at most 0.13 on the pure metals without spin.", "method": "Plane-wave PAW DFT in our DFT code. rev-vdW-DF2 made the structures and vibrations, from starts that learned potentials proposed, and r²SCAN+rVV10, optB88-vdW and RPBE are single points on those structures. optB88-vdW is close kin to rev-vdW-DF2, so their agreement shows little, and RPBE has no dispersion, so it binds large fragments too weakly. A star marks what is adsorbed. Each fragment is alone in its cell on a clean face, where a film that grows is crowded and rough. Energies are electronic, with no zero-point energy unless they say so. The slab is Co64, with its lowest 32 atoms held, in a cell of 0.85 nm² by 22.5 Å, with a dipole correction. Its k-mesh is 2×2 shifted for structures and 3×3 shifted for energies, which are extrapolated from a Gaussian smearing of 0.2 eV. Each energy had a search for lower electronic states. rev-vdW-DF2's also tested for a magnet, and the other methods have spin only where it found one. Wavenumbers are with the slab held still, so by the reduced mass the stretch of a bond to one of its atoms is too low, by up to about half where that atom is much the lighter. Reactants and products are each at their lowest found, and apart, from runs that aren't among those timed here. Atoms count as bonded within 1.22 times the sum of their covalent radii plus 0.1 Å, and hollows of different stacking aren't told apart.", "search": "The learned potential PET-MAD began 18 scans and 40 guesses with the bonds half made, and refined the lowest, which it also tried at 24 other places. Another learned potential climbed from 32 copies of the lowest tops. DFT tried 4 of the lowest paths, and a lower one may exist. Moves between sites and conformers are taken to be faster than the step. One calculator jumped between all these structures, which is the likely cause of any warning on its trajectory's energy.", "known_errors": ["Against 15 barriers of small molecules on Ru, Rh, Ir and NiAl, derived from measurements (three are those of functionals that match molecular beams, one of them RPBE), the mean absolute error was 0.41 eV (46% of the mean size) in rev-vdW-DF2, 0.50 (55%) in r²SCAN+rVV10, 0.35 (39%) in optB88-vdW and 0.16 (18%) in RPBE. On average rev-vdW-DF2 put the 7 from the gas 0.56 eV (77%) too low, the 5 splittings on the surface 0.29 eV (31%) too low and the 3 recombinations 0.28 eV (22%) too high. In rev-vdW-DF2, 29 differences between them of over 0.2 eV (0.87 on average) were 58% off, and 86% had the right sign. So rev-vdW-DF2 missed our pass mark (0.2 eV and 25%, with differences under 50% off and 85% right in sign). RPBE met it. Trends between faces are barely tested. No measured case had a halogen, a precursor or a large ligand, or was on Mo or a silicide.", "A random 162 steps were searched again on PET-MAD alone, about three times as hard and from another seed. In rev-vdW-DF2 its top was over 0.1 eV lower (about 14% of a typical barrier) in 24, and that much higher in 11. Only 10 of the lower ones were converged saddles that lead to the products, and those were at most 0.5 eV lower.", "As a test of the program alone, VASP made r²SCAN+rVV10 single points on the same structures for 1099 steps of smaller fragments without spin. Its barriers differed from our DFT code's by a mean 0.004 eV (0.6% of their mean size), and by at most 0.03."], "outcome": "The top is a saddle that was converged on DFT's forces, with a negative curvature along its mode. DFT relaxations from its two sides gave the structures before and after it. Those could stop at 0.05 eV/Å, so either may be a shelf and no true minimum.", "top_above_the_reactants_eV": {"rev-vdW-DF2": 1.09, "r²SCAN+rVV10": 1.06, "optB88-vdW": 1.14, "RPBE": 1.11, "range": "0.08 eV, 7% of their mean size (0.08 eV without RPBE)"}, "reaction_energy_eV": {"rev-vdW-DF2": -0.07, "r²SCAN+rVV10": -0.11, "optB88-vdW": -0.08, "RPBE": -0.07, "range": "0.04 eV, of values near zero (0.04 eV without RPBE)", "signs": "agree"}, "rates": {"about": "By transition-state theory, at kT/h over the highest in free energy of the top and the two sides, with no tunnelling, diffusion or count of equivalent paths. Where two fragments meet, a constant is per site, and is to be multiplied by both coverages. The adsorbate's atoms vibrate harmonically on a rigid slab, with imaginary modes and those under 50 cm⁻¹ raised to that, which understates the entropy of what is loosely bound.", "°C": [200, 300, 400], "forward": {"rev-vdW-DF2_zero_point_change_to_the_top_eV": -0.11, "rev-vdW-DF2_prefactor_over_the_top_at_300_°C_per_s": "8.1e+12", "log10_rate_constant_per_s": {"rev-vdW-DF2": [2.4, 4.3, 5.6], "r²SCAN+rVV10": [2.8, 4.6, 5.9], "optB88-vdW": [1.9, 3.8, 5.2], "RPBE": [2.2, 4.1, 5.4], "range": [0.9, 0.8, 0.7], "range_without_RPBE": [0.9, 0.8, 0.7]}}, "backward": {"rev-vdW-DF2_zero_point_change_to_the_top_eV": -0.15, "rev-vdW-DF2_prefactor_over_the_top_at_300_°C_per_s": "6.6e+12", "log10_rate_constant_per_s": {"rev-vdW-DF2": [2.1, 4.0, 5.3], "r²SCAN+rVV10": [1.9, 3.8, 5.2], "optB88-vdW": [1.4, 3.4, 4.8], "RPBE": [1.8, 3.7, 5.1], "range": [0.7, 0.6, 0.5], "range_without_RPBE": [0.7, 0.6, 0.5]}}}, "in_rev-vdW-DF2": {"apart": {"CH2*": "C to 3 Co; H to 1 Co", "O*": "O to 3 Co", "CH*": "C to 3 Co", "OH*": "O to 3 Co"}, "along_the_path": {"before": {"eV_against_the_top_on_the_structures_mesh": -0.98, "parting_C1–H2_Å": 1.1, "forming_H2–O4_Å": 2.61, "bonded": "C to 3 Co; H to 1 Co; O to 3 Co"}, "top": {"eV_against_the_top_on_the_structures_mesh": 0.0, "parting_C1–H2_Å": 1.43, "forming_H2–O4_Å": 1.31, "bonded": "C to 3 Co; H to 1 Co; O to 3 Co"}, "after": {"eV_against_the_top_on_the_structures_mesh": -0.95, "parting_C1–H2_Å": 3.08, "forming_H2–O4_Å": 0.97, "bonded": "C to 3 Co; O to 3 Co"}}, "at_the_top": {"bonds_to_the_slab_Å": {"C1–Co(s)": [1.88, 1.91, 1.97], "H2–Co(s)": [1.73], "O4–Co(s)": [1.9, 1.9, 2.08]}, "own_bonds_Å": {"C1–H3": 1.1}, "bader_charge_e": -1.22, "bader_charges_e": {"C1": -0.69, "H2": 0.35, "H3": 0.08, "O4": -0.97}, "work_function_eV": {"clean": 5.21, "with_it": 5.1}, "d_band_centre_of_the_bonded_atoms_when_clean_eV": -1.39, "moment_of_the_cell_μB": {"clean": 106.89, "with_it": 105.45}, "largest_move_of_a_slab_atom_Å": 0.1, "wavenumbers_cm-1": "1557i 253 313 353 430 470 544 551 680 795 1442 2952", "structure_Å": "C1 0.00 0.00 1.29; H2 -0.70 1.22 1.59; H3 0.22 -0.29 2.33; O4 -1.42 2.28 1.33; Co(s) -1.29 -0.67 0.06; Co(s) 1.25 -0.63 0.03; Co(s) 0.05 1.54 0.06; Co(s) -2.59 1.51 0.05; Co(s) -1.26 3.70 0.08"}}, "run_times": ["a search for a fragment's poses with the learned potential PET-MAD (67 atoms): 71 s on 16 vCPUs (AMD EPYC).", "a search for a step's saddles with the learned potential PET-MAD (68 atoms): 2,930 s on 16 vCPUs (Intel Xeon).", "rev-vdW-DF2 search for a saddle and its ends in our DFT code, with the learned potential PET-MAD choosing the steps, 2 runs (68 atoms): 1,008 to 1,807 s each on 16 vCPUs (AMD EPYC, Intel Xeon).", "rev-vdW-DF2 relaxation of a slab in our DFT code (64 atoms): 82 s on 16 vCPUs (Intel Xeon).", "rev-vdW-DF2 single point on a slab in our DFT code, with a search for lower electronic states, 3 runs (64 to 68 atoms): 138 to 294 s each on 16 vCPUs (Intel Xeon).", "r²SCAN+rVV10 single point on a slab in our DFT code, with a search for lower electronic states, 2 runs (64 to 68 atoms): 241 to 347 s each on 16 vCPUs (AMD EPYC, Intel Xeon).", "optB88-vdW single point on a slab in our DFT code, with a search for lower electronic states, 2 runs (64 to 68 atoms): 196 to 277 s each on 16 vCPUs (AMD EPYC, Intel Xeon).", "RPBE single point on a slab in our DFT code, with a search for lower electronic states, 2 runs (64 to 68 atoms): 124 to 836 s each on 16 vCPUs (AMD EPYC, Intel Xeon).", "searches for saddles and their ends with a learned potential, and not DFT (68 atoms): 11 s on one shared H100.", "rev-vdW-DF2 force constants of an adsorbate by finite differences in our DFT code (68 atoms): 829 s on 16 vCPUs (Intel Xeon)."]}